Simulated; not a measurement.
{"material": "amorphous TiO₂", "defect": "interstitial Fe", "method": "These results are calculated by density functional theory, in the hybrid HSE06 unless a key names another functional. The film is modelled by 6 periodic cells, with no surface, which were chosen from 8 for a low energy and a wide gap. First the learned potential PET-MAD-S 1.6 quenched them from the melt at about 50 K/ps, with springs to keep hot anions from pairing. r²SCAN then aged each by keeping whichever of over 100 local disturbances lowered it, and r²SCAN+rVV10 relaxed it to zero stress. Plain r²SCAN then relaxed its atoms once more. Each site is a random hollow of a cell. The film only relaxes about the defect, and isn't melted or annealed with it, so an impurity that was there during growth may be bonded otherwise. The search can move the defect by a bond or more, and to another place at each charge. Our plane-wave PAW DFT code relaxed each charge at fixed volume and spin, first in r²SCAN (500 eV) from distorted starts and from the neighbouring charges' structures, and then in HSE06 (450 eV) from the best of those, at Γ. Spin–orbit coupling and zero-point motion are left out. Charged cells have Kumagai and Oba's correction, and vertical levels that of Gake et al., both in our own code, with the film's dielectric constants from perturbation theory in r²SCAN, at Γ in one to three of its cells.", "known_error": "In our tests, mostly on vacancies, H and main-group guests in oxides and nitrides, a site's thermodynamic level in HSE06 moved by 0.05 eV in VASP at the same structures (root mean square), by 0.2 in a cell four times as large, and by 0.2 with 60% more starts, which moved a mean of six sites by 0.1. Most hardly moved, and a few by 1 eV or more. Those starts moved HSE06's vertical levels by 0.4 eV, and formation energies in both HSE06 and r²SCAN by 0.2, apart from two sites in Si₃N₄. Where we compared them, HSE06's gaps of such cells lay from about 1.5 eV under measured ones (SiO₂ and AlN) to about 1 over (Nb₂O₅), so whether a level near an edge is in a real film's gap isn't settled.", "check_against_measurements": "In HSE06, eleven vertical levels in amorphous oxides were 0.9 eV from measured absorption, photoemission and detrapping energies (root mean square), which misses our bar of 0.6, though an absorption also has the attraction that these leave out. The error in a change was 1.2 eV, against 2.1 for predicting none. HSE06's thermodynamic levels in two silicate glasses failed against redox potentials in melts: under 80% of pairs were in order, and changes were worse than predicting none. A melt compensates each charge and these cells don't, and the errors follow the defect's charge, by about 1 eV for each unit.", "definitions": "A level is the Fermi level at which two relaxed charges are equal in energy, whatever barrier lies between them. A vertical level keeps the atoms of its first charge, and has no attraction between electron and hole. Each method's edges are its own highest filled and lowest empty levels of the same cell with nothing added. They can be tail states, and they and the film's own traps can lie on the miscoordinated atoms that a fast quench leaves. U is the level at which a charge gains an electron less that at which it loses one. It is given only at sites where every carrier is on or beside the defect, and the spin on the Fe changes in both steps with no bond between anions made or broken, so its mean needn't be the difference of the mean levels. A carrier counts as spread if under about half of it lies in a sphere of 15 atoms' volume. So small a cell can't hold a shallow, hydrogen-like state. A state with no unpaired electron is spin-restricted. Each method has its own state of each charge, which is the lowest that it found, except that one with a spread carrier has to be 0.7 eV lower to count, and one with a carrier trapped elsewhere 0.5 eV. Charges that weren't tried can be lower, as the film itself can trap further carriers. A bond is any contact within 0.45 Å of the covalent radii's sum that no third atom bridges at over 80°. Formation energies have the Fermi level at the method's own valence edge, and exchange atoms with bcc Fe. They leave out what the glass itself gained, where undoing the defect shows a gain. If the Fe held all the change, its formal valence would be the charge. An atom's spin or share is that in its Voronoi cell.", "charges_tried": ["+4", "+3", "+2", "+1", "0"], "site": "1 of 6", "place_angstrom": [9.45, 5.28, 10.26], "the_host_cells_atoms_by_number_of_bonds_in_r2scan": {"O": {"2": 14, "3": 55, "4": 3}, "Ti": {"4": 1, "5": 11, "6": 22, "7": 2}}, "structure_before_relaxing_made_from_the_r2scan_host": {"lattice_angstrom": [[10.664, 0.099, 0.021], [0.099, 10.546, 0.112], [0.021, 0.118, 11.075]], "positions_angstrom": {"O1": [8.8, 3.4, 10.56], "O2": [9.72, 7.33, 10.16], "O3": [4.75, 6.49, 8.78], "O4": [3.1, 1.81, 10.62], "O5": [5.94, 9.86, 2.09], "O6": [5.13, 2.06, 8.07], "O7": [6.82, 10.5, 8.27], "O8": [3.29, 4.92, 2.75], "O9": [7.16, 10.32, 5.16], "O10": [10.29, 5.09, 1.02], "O11": [1.79, 2.48, 8.04], "O12": [2.86, 7.14, 7.31], "O13": [4.77, 0.85, 5.67], "O14": [10.26, 10.37, 5.11], "O15": [7.7, 7.9, 4.35], "O16": [4.46, 7.49, 2.28], "O17": [3.17, 9.18, 0.49], "O18": [6.52, 1.99, 11.0], "O19": [8.03, 10.03, 11.21], "O20": [10.56, 7.24, 7.83], "O21": [1.97, 7.42, 9.89], "O22": [2.68, 9.36, 2.98], "O23": [3.44, 0.05, 8.22], "O24": [3.84, 6.53, 4.94], "O25": [1.55, 10.35, 9.68], "O26": [4.18, 1.03, 3.21], "O27": [5.15, 9.0, 4.48], "O28": [8.65, 10.0, 3.05], "O29": [1.54, 6.83, 1.8], "O30": [9.84, 3.79, 7.91], "O31": [1.67, 1.27, 3.7], "O32": [7.6, 3.96, 4.65], "O33": [9.68, 2.14, 3.57], "O34": [9.09, 7.87, 1.73], "O35": [2.23, 4.7, 11.14], "O36": [9.08, 6.11, 3.54], "O37": [8.79, 5.57, 6.03], "O38": [9.51, 9.46, 8.94], "O39": [1.17, 9.17, 7.6], "O40": [0.3, 9.16, 2.86], "O41": [4.83, 3.27, 4.34], "O42": [8.1, 3.45, 1.87], "O43": [4.47, 4.78, 6.66], "O44": [0.3, 9.07, 0.34], "O45": [8.47, 1.62, 6.17], "O46": [6.2, 7.94, 11.08], "O47": [2.41, 3.32, 5.16], "O48": [3.74, 4.14, 9.2], "O49": [6.92, 1.63, 3.42], "O50": [5.19, 10.28, 10.47], "O51": [0.47, 2.68, 10.43], "O52": [5.61, 3.86, 1.54], "O53": [7.49, 5.64, 0.33], "O54": [6.21, 4.44, 9.73], "O55": [10.56, 7.53, 4.98], "O56": [2.18, 8.62, 5.2], "O57": [6.32, 6.72, 5.97], "O58": [9.71, 1.13, 1.04], "O59": [5.24, 8.75, 7.02], "O60": [1.5, 4.92, 8.7], "O61": [6.12, 5.5, 3.34], "O62": [4.41, 6.05, 11.19], "O63": [0.78, 4.79, 3.56], "O64": [0.85, 3.05, 1.94], "O65": [8.29, 8.88, 6.92], "O66": [8.31, 1.38, 9.09], "O67": [10.45, 3.67, 5.52], "O68": [1.2, 5.61, 6.14], "O69": [10.38, 1.09, 7.86], "O70": [7.39, 6.85, 8.74], "O71": [2.15, 0.57, 5.9], "O72": [7.06, 3.81, 7.34], "Ti73": [9.82, 2.92, 1.1], "Ti74": [3.1, 5.91, 9.79], "Ti75": [6.64, 3.42, 3.13], "Ti76": [5.33, 3.8, 8.12], "Ti77": [3.32, 10.65, 10.24], "Ti78": [4.73, 5.55, 1.94], "Ti79": [8.93, 7.76, 8.34], "Ti80": [7.44, 5.97, 4.61], "Ti81": [0.98, 4.05, 7.27], "Ti82": [3.41, 1.68, 4.71], "Ti83": [3.72, 8.1, 3.95], "Ti84": [9.38, 8.11, 3.58], "Ti85": [5.81, 10.7, 3.7], "Ti86": [1.64, 8.59, 1.57], "Ti87": [0.62, 2.85, 3.87], "Ti88": [0.65, 8.61, 9.5], "Ti89": [4.6, 6.89, 6.95], "Ti90": [1.29, 10.05, 4.34], "Ti91": [9.83, 2.5, 9.2], "Ti92": [6.24, 6.41, 10.04], "Ti93": [1.54, 0.41, 7.6], "Ti94": [1.39, 4.95, 1.73], "Ti95": [1.28, 7.54, 6.52], "Ti96": [9.12, 6.42, 0.58], "Ti97": [3.77, 4.58, 4.9], "Ti98": [5.05, 0.29, 7.38], "Ti99": [10.35, 5.62, 4.93], "Ti100": [9.4, 9.91, 1.3], "Ti101": [5.06, 8.83, 0.93], "Ti102": [8.68, 0.77, 4.37], "Ti103": [2.23, 3.2, 9.84], "Ti104": [8.46, 3.6, 6.33], "Ti105": [6.75, 8.65, 5.86], "Ti106": [7.0, 3.58, 0.18], "Ti107": [6.84, 0.49, 10.09], "Ti108": [8.76, 10.77, 7.73], "Fe109": [9.45, 5.28, 10.26]}}, "gap_in_hse06_ev": 4.27, "gap_in_r2scan_ev": 3.01, "levels": [{"charges": "+4/+3", "above_valence_edge_in_hse06_ev": 1.14, "below_conduction_edge_in_hse06_ev": 3.13, "above_valence_edge_in_r2scan_ev": 1.01}, {"charges": "+3/+2", "above_valence_edge_in_hse06_ev": 2.81, "below_conduction_edge_in_hse06_ev": 1.46, "above_valence_edge_in_r2scan_ev": 2.24}, {"charges": "+2/+1", "above_valence_edge_in_hse06_ev": 3.43, "below_conduction_edge_in_hse06_ev": 0.84, "above_valence_edge_in_r2scan_ev": 2.81, "notes_on_hse06": ["Here a carrier lies mainly on the film's atoms beyond the defect's first neighbours at charge +1, in a trap that the film has anyway or that the defect made."]}, {"charges": "+1/0", "above_valence_edge_in_hse06_ev": 3.5, "below_conduction_edge_in_hse06_ev": 0.77, "above_valence_edge_in_r2scan_ev": 3.06, "notes_on_hse06": ["Here a carrier lies mainly on the film's atoms beyond the defect's first neighbours at charge +1 and 0, in a trap that the film has anyway or that the defect made."]}], "vertical_levels": [{"from_charge": "+4", "to_charge": "+3", "above_valence_edge_in_hse06_ev": 2.26, "below_conduction_edge_in_hse06_ev": 2.01}, {"from_charge": "+3", "to_charge": "+4", "above_valence_edge_in_hse06_ev": -0.06, "below_conduction_edge_in_hse06_ev": 4.33, "notes_on_hse06": ["Here it lies within the valence band."]}, {"from_charge": "+3", "to_charge": "+2", "above_valence_edge_in_hse06_ev": 3.71, "below_conduction_edge_in_hse06_ev": 0.56}, {"from_charge": "+2", "to_charge": "+3", "above_valence_edge_in_hse06_ev": 1.5, "below_conduction_edge_in_hse06_ev": 2.77}], "u_by_charge_in_hse06_ev": {"+3": 1.67}, "states_in_hse06": [{"charge": "+4", "unpaired_electrons": 4, "carriers": "on or beside the defect", "lowest_of_the_charges_tried_at_fermi_levels": "below 1.14 eV", "formation_energy_in_r2scan_ev": -8.19, "correction_included_in_hse06_ev": 1.4, "bonds_of_the_added_Fe": "O at 1.72, O at 1.84, O at 1.85, O at 1.91, O at 1.93 Å", "atoms_with_most_spin": [{"atom": "Fe109", "spin": 3.44}, {"atom": "O60", "spin": 0.17, "from_the_added_atom_angstrom": 1.9, "bonds": "Fe at 1.85, Ti at 1.93, Ti at 2.21 Å"}, {"atom": "O21", "spin": 0.14, "from_the_added_atom_angstrom": 1.9, "bonds": "Fe at 1.93, Ti at 1.97, Ti at 1.98 Å"}, {"atom": "O2", "spin": 0.13, "from_the_added_atom_angstrom": 1.7, "bonds": "Fe at 1.72, Ti at 2.02, Ti at 2.08 Å"}], "unpaired_electrons_tried_in_either_method": [0, 2, 4, 6], "starts": {"HSE06": 1, "r²SCAN": 21}, "largest_force_ev_per_angstrom": 0.023, "relaxed_positions_of_atoms_that_moved_over_0.15_angstrom": {"O2": [10.2, 7.09, 9.62], "O3": [5.11, 6.48, 8.72], "O6": [5.23, 2.08, 8.4], "O8": [3.29, 4.93, 2.46], "O10": [10.44, 5.36, 0.75], "O12": [3.0, 6.93, 7.7], "O13": [4.7, 1.05, 5.93], "O18": [6.71, 1.99, 11.11], "O20": [10.47, 7.0, 6.96], "O21": [1.92, 7.29, 10.03], "O24": [3.85, 6.55, 5.1], "O26": [4.16, 1.0, 3.39], "O30": [9.82, 3.63, 7.8], "O32": [7.35, 3.91, 4.73], "O35": [2.07, 4.92, 10.95], "O36": [8.94, 5.89, 3.47], "O38": [9.61, 9.28, 8.84], "O39": [1.29, 8.97, 7.74], "O40": [0.28, 9.33, 2.77], "O41": [4.48, 3.37, 4.4], "O42": [8.52, 3.83, 1.72], "O46": [6.16, 8.04, 10.9], "O47": [2.25, 3.18, 5.44], "O48": [3.71, 4.31, 9.16], "O52": [5.73, 3.84, 1.65], "O53": [7.39, 5.74, 0.56], "O54": [6.32, 4.45, 9.85], "O55": [10.63, 7.47, 4.5], "O60": [1.17, 4.87, 8.66], "O68": [1.57, 5.46, 6.03], "O69": [10.43, 0.96, 7.79], "O70": [7.73, 6.8, 8.79], "O71": [2.13, 0.4, 5.9], "Ti73": [9.97, 2.89, 0.93], "Ti74": [3.42, 6.07, 9.6], "Ti75": [6.08, 3.38, 3.46], "Ti76": [5.47, 3.8, 8.29], "Ti79": [9.11, 7.65, 8.02], "Ti81": [0.96, 3.84, 7.03], "Ti82": [3.33, 1.64, 4.86], "Ti84": [9.3, 8.2, 3.47], "Ti88": [0.65, 8.74, 9.63], "Ti89": [4.77, 7.02, 6.98], "Ti92": [6.51, 6.49, 10.06], "Ti94": [1.53, 5.04, 1.93], "Ti95": [1.6, 7.43, 6.63], "Ti96": [8.86, 5.82, 1.6], "Ti97": [3.48, 4.7, 5.34], "Ti98": [5.07, 0.4, 7.53], "Ti99": [10.38, 5.8, 5.07], "Ti106": [7.14, 3.58, 0.27], "Fe109": [11.34, 5.92, 10.19]}}, {"charge": "+3", "unpaired_electrons": 5, "carriers": "on or beside the defect", "lowest_of_the_charges_tried_at_fermi_levels": "above 1.14 eV and below 2.81 eV", "formation_energy_in_r2scan_ev": -7.17, "correction_included_in_hse06_ev": 0.98, "bonds_of_the_added_Fe": "O at 1.84, O at 1.89, O at 1.97, O at 2.02, O at 2.03 Å", "atoms_with_most_spin": [{"atom": "Fe109", "spin": 4.22}, {"atom": "O2", "spin": 0.17, "from_the_added_atom_angstrom": 1.8, "bonds": "Fe at 1.84, Ti at 1.91, Ti at 1.96 Å"}, {"atom": "O60", "spin": 0.16, "from_the_added_atom_angstrom": 1.9, "bonds": "Ti at 1.88, Fe at 1.89, Ti at 2.19, Ti at 2.71 Å"}, {"atom": "O21", "spin": 0.15, "from_the_added_atom_angstrom": 2.0, "bonds": "Ti at 1.94, Ti at 1.95, Fe at 2.03 Å"}], "other_minima": [{"uncorrected_energy_over_this_in_hse06_ev": 0.17, "unpaired_electrons": 5}], "unpaired_electrons_tried_in_either_method": [1, 3, 5], "starts": {"HSE06": 2, "r²SCAN": 20}, "largest_force_ev_per_angstrom": 0.038, "relaxed_positions_of_atoms_that_moved_over_0.15_angstrom": {"O2": [10.12, 7.26, 9.64], "O3": [5.07, 6.5, 8.74], "O6": [5.22, 2.08, 8.39], "O8": [3.29, 4.95, 2.5], "O10": [10.4, 5.27, 0.78], "O12": [2.98, 6.91, 7.67], "O13": [4.71, 1.04, 5.93], "O18": [6.69, 1.99, 11.11], "O20": [10.45, 7.03, 7.01], "O21": [1.91, 7.28, 10.0], "O26": [4.15, 1.0, 3.39], "O30": [9.82, 3.64, 7.79], "O32": [7.36, 3.91, 4.72], "O34": [9.11, 7.72, 1.73], "O35": [2.13, 4.85, 10.99], "O36": [8.94, 5.88, 3.47], "O38": [9.6, 9.38, 8.8], "O39": [1.29, 8.98, 7.75], "O40": [0.28, 9.3, 2.77], "O41": [4.5, 3.37, 4.39], "O42": [8.47, 3.8, 1.73], "O46": [6.17, 8.04, 10.92], "O47": [2.27, 3.18, 5.44], "O48": [3.71, 4.3, 9.14], "O53": [7.39, 5.72, 0.54], "O55": [10.63, 7.45, 4.52], "O60": [1.21, 4.81, 8.61], "O68": [1.54, 5.47, 5.99], "O70": [7.69, 6.8, 8.77], "O71": [2.13, 0.4, 5.91], "Ti73": [9.95, 2.91, 0.94], "Ti74": [3.38, 6.05, 9.64], "Ti75": [6.1, 3.39, 3.45], "Ti76": [5.46, 3.8, 8.28], "Ti79": [9.1, 7.68, 8.08], "Ti81": [0.99, 3.81, 7.04], "Ti82": [3.32, 1.63, 4.87], "Ti84": [9.31, 8.18, 3.46], "Ti88": [0.65, 8.71, 9.62], "Ti89": [4.75, 7.02, 6.99], "Ti92": [6.5, 6.48, 10.06], "Ti94": [1.56, 5.0, 1.86], "Ti95": [1.56, 7.43, 6.63], "Ti96": [8.86, 5.8, 1.6], "Ti97": [3.49, 4.7, 5.31], "Ti98": [5.06, 0.39, 7.53], "Ti99": [10.41, 5.75, 5.02], "Fe109": [11.23, 5.87, 10.13]}}, {"charge": "+2", "unpaired_electrons": 4, "carriers": "on or beside the defect", "lowest_of_the_charges_tried_at_fermi_levels": "above 2.81 eV and below 3.43 eV", "formation_energy_in_r2scan_ev": -4.93, "correction_included_in_hse06_ev": 0.61, "bonds_of_the_added_Fe": "O at 1.91, O at 1.96, O at 2.15, O at 2.29, O at 2.38 Å", "atoms_with_most_spin": [{"atom": "Fe109", "spin": 3.67}], "unpaired_electrons_tried_in_either_method": [0, 2, 4], "starts": {"HSE06": 3, "r²SCAN": 19}, "largest_force_ev_per_angstrom": 0.017, "relaxed_positions_of_atoms_that_moved_over_0.15_angstrom": {"O2": [9.56, 7.14, 10.26], "O21": [1.83, 7.29, 9.87], "O30": [9.86, 3.69, 7.79], "O35": [2.13, 4.75, 11.03], "O41": [4.69, 3.31, 4.42], "O47": [2.41, 3.35, 5.48], "O60": [1.38, 4.74, 8.56], "Ti74": [3.23, 5.92, 9.9], "Ti81": [1.03, 3.86, 6.98], "Ti87": [0.53, 2.8, 3.76], "Ti96": [9.02, 6.39, 0.8], "Ti97": [3.75, 4.61, 5.11], "Fe109": [10.97, 5.88, 9.76]}}, {"charge": "+1", "unpaired_electrons": 3, "carriers": "some trapped elsewhere in the film", "lowest_of_the_charges_tried_at_fermi_levels": "above 3.43 eV and below 3.50 eV", "formation_energy_in_r2scan_ev": -2.13, "correction_included_in_hse06_ev": 0.31, "bonds_of_the_added_Fe": "O at 1.92, O at 1.95, O at 2.15, O at 2.33, O at 2.36, O at 2.37 Å", "atoms_with_most_spin": [{"atom": "Fe109", "spin": 3.66}, {"atom": "Ti108", "spin": -0.88, "from_the_added_atom_angstrom": 5.7, "bonds": "O at 1.97, O at 2.04, O at 2.09, O at 2.13, O at 2.14, O at 2.15 Å"}], "other_minima": [{"uncorrected_energy_over_this_in_hse06_ev": 0.0, "unpaired_electrons": 5}, {"uncorrected_energy_over_this_in_hse06_ev": 0.14, "unpaired_electrons": 5}, {"uncorrected_energy_over_this_in_hse06_ev": 0.21, "unpaired_electrons": 3}, {"uncorrected_energy_over_this_in_hse06_ev": 0.2, "unpaired_electrons": 5}], "unpaired_electrons_tried_in_either_method": [1, 3, 5], "starts": {"HSE06": 8, "r²SCAN": 30}, "largest_force_ev_per_angstrom": 0.038, "relaxed_positions_of_atoms_that_moved_over_0.15_angstrom": {"O2": [9.53, 7.05, 10.32], "O20": [10.56, 7.14, 7.94], "O21": [1.84, 7.28, 9.88], "O30": [9.84, 3.69, 7.77], "O35": [2.11, 4.76, 11.01], "O38": [9.57, 9.33, 9.07], "O47": [2.39, 3.35, 5.42], "O53": [7.38, 5.65, 0.45], "O60": [1.36, 4.74, 8.56], "Ti74": [3.23, 5.92, 9.87], "Ti81": [1.01, 3.86, 6.98], "Ti96": [9.0, 6.35, 0.86], "Ti97": [3.74, 4.6, 5.07], "Ti108": [8.82, 10.69, 7.61], "Fe109": [10.99, 5.86, 9.84]}}, {"charge": "0", "unpaired_electrons": 2, "carriers": "some trapped elsewhere in the film", "lowest_of_the_charges_tried_at_fermi_levels": "above 3.50 eV", "formation_energy_in_r2scan_ev": 0.94, "bonds_of_the_added_Fe": "O at 1.92, O at 1.93, O at 2.15, O at 2.27 Å", "atoms_with_most_spin": [{"atom": "Fe109", "spin": 3.66}, {"atom": "Ti108", "spin": -0.88, "from_the_added_atom_angstrom": 5.7, "bonds": "O at 1.97, O at 2.04, O at 2.10, O at 2.11, O at 2.13, O at 2.13 Å"}, {"atom": "Ti74", "spin": -0.87, "from_the_added_atom_angstrom": 2.9, "bonds": "O at 1.98, O at 1.98, O at 2.02, O at 2.06, O at 2.08, O at 2.45 Å"}], "other_minima": [{"uncorrected_energy_over_this_in_hse06_ev": 0.11, "unpaired_electrons": 4}, {"uncorrected_energy_over_this_in_hse06_ev": 0.19, "unpaired_electrons": 4}], "unpaired_electrons_tried_in_either_method": [0, 2, 4], "starts": {"HSE06": 3, "r²SCAN": 26}, "largest_force_ev_per_angstrom": 0.033, "relaxed_positions_of_atoms_that_moved_over_0.15_angstrom": {"O2": [9.53, 7.08, 10.31], "O8": [3.25, 4.9, 2.6], "O20": [10.52, 7.12, 7.9], "O21": [1.72, 7.34, 9.89], "O38": [9.52, 9.34, 9.06], "O41": [4.67, 3.31, 4.4], "O47": [2.35, 3.32, 5.4], "O53": [7.39, 5.64, 0.45], "O60": [1.41, 4.77, 8.57], "Ti73": [9.9, 2.93, 0.94], "Ti81": [1.02, 3.86, 6.99], "Ti88": [0.65, 8.8, 9.54], "Ti96": [9.0, 6.36, 0.86], "Ti97": [3.7, 4.6, 5.06], "Fe109": [10.94, 5.87, 9.75]}}]}